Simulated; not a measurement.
{"formula": "Rb3LaPu2S6", "space_group": "C2/m", "property": "magnetic ground state among collinear orders", "method": {"name": "r²SCAN+rVV10", "program": "dft", "known_error": "On compounds of Ce, Yb and the actinides in our tests, it told rightly whether a magnet has a net moment or is an antiferromagnet in 29 of 41, and gave moments to 30 of 43 that have no magnetic order."}, "notes": ["The moments are spins alone, and a site's is that within a sphere whose radius is about 0.4 of its atom's shortest bond.", "A label such as S1 counts that element's sites, in the structure's order.", "The values with spin–orbit coupling rest on a further run, with no atom moved and the spins started along c. All the others leave it out. A small change in an actinide's spin doesn't show that the coupling matters little.", "A partly filled 5f shell has several states in r²SCAN, and a calculation can end in one that is up to 0.1 eV per atom above the lowest, with another gap and another ranking of the magnetic orders.", "The moments on plutonium are the spins alone, without the orbital moment, which opposes the spin and is usually as large or larger. The real moments on plutonium, and their order, may be quite different, or they may vanish. With five 5f electrons plutonium's real moment is about 1 μB at most, and with six it is zero, so a larger spin here doesn't mean a larger real moment.", "r²SCAN puts the filled 5f levels of plutonium too high and the empty ones too low, so the real gap may be much wider than r²SCAN's."], "caution": "Some of these results are doubtful; see the notes after them.", "structure": {"cell": {"a": 7.315, "b": 12.583, "c": 7.96, "beta": 107.81}, "sites": [["Rb", "2a", 0, 0, 0], ["Rb", "4g", 0, 0.3348, 0], ["La", "2d", 0, 0.5, 0.5], ["Pu", "4h", 0, 0.1669, 0.5], ["S", "4i", 0.2251, 0, 0.6965], ["S", "8j", 0.236, 0.3295, 0.6975]], "relaxed_in": "r²SCAN+rVV10", "starting_structure": "a calculated one from the Alexandria database"}, "values": {"magnetic_order": "ferromagnetic", "kind_of_order_is_decided_in_this_method": false, "net_moment_μB_per_formula_unit": 10.0, "magnetisation_T": 0.33, "site_moments_μB": {"Pu": 4.74, "S1": -0.04, "S2": -0.04}, "with_spin_orbit": {"sizes_of_spin_moments_μB": {"Pu": 4.56}, "net_spin_moment_μB_per_formula_unit": 9.69}, "without_it_on_the_same_k_points": {"sizes_of_spin_moments_μB": {"Pu": 4.74}, "net_spin_moment_μB_per_formula_unit": 10.0}, "list_of_orders": [{"order": "parallel spins", "energy_meV_per_magnetic_atom": 0}, {"order": "spins opposed in none of the Pu–Pu pairs at 4.21 Å and all at 7.96 Å", "energy_meV_per_magnetic_atom": 0.2}, {"order": "spins opposed in 2/3 of the Pu–Pu pairs at 4.21 Å and all at 7.96 Å", "energy_meV_per_magnetic_atom": 1.0}, {"order": "spins opposed in 1/3 of the Pu–Pu pairs at 4.21 Å and half at 7.96 Å", "energy_meV_per_magnetic_atom": 1.2}, {"order": "spins opposed in all of the Pu–Pu pairs at 4.21 Å and all at 7.96 Å", "energy_meV_per_magnetic_atom": 6.1}]}, "ground_state": {"method": "r²SCAN+rVV10", "program": "dft", "energy_above_hull_meV_per_atom": 1}, "notes_on_the_results": {"notes": ["By their coarse meshes of k-points, the list's energies can be several meV off.", "The magnetic order is undecided, since the lowest states are too close to rank with confidence. One of them has opposed spins and no net moment, and the values are for another.", "This is the lowest state found from ten collinear starts. The list's distances and energies, per Pu, are from rougher runs with fewer k-points, on the structure relaxed from parallel spins. The gap depends on the order: in r²SCAN+rVV10 and on the same k-points, another state, with opposed spins and no net moment, has a gap that is 0.19 eV wider. The list leaves out further states, from +1.3 up."]}}